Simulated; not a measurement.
{"formula": "BaCaPtSi3", "space_group": "Fmmm", "property": "optical response and colour of a metal", "method": {"name": "r²SCAN", "program": "dft", "known_error": "In our tests on 21 metals, its reflectance near 633 nm missed the measured one by 4 percentage points in the median, but by 19 to 28 in copper, TiN and AuAl₂, and in an earlier test by 38 in VN."}, "notes": ["The spectrum is that of independent particles, without local fields or spin–orbit coupling. The free electrons' damping isn't calculated, but taken as 0.1 eV. The transitions between bands are smeared by 0.1 eV, and their lifetimes, which would smooth peaks and dips, are left out.", "A reflectance is a flat surface's at normal incidence, and the colour is that of its mirror reflection in daylight. They and ε are means over polarisations. The film is free-standing and has that mean ε, and the sunlight is AM1.5G. The sphere is far smaller than the wavelength, and a value for a range is a mean over photon energy. The dip is the lowest clear local minimum from 390 to 750 nm, and its place is only rough.", "The lowest plasmon is taken as the first energy at which ε₁ rises through zero with an ε₂ under 2, or under 5 if that zero is sharp. The strongest peak of energy loss can lie far higher. Over 8 eV ε₁ often grazes zero, so the plasmon can be many eV wide, and another zero could have counted. Its energy hasn't been tested against measurement."], "values": {"unscreened_plasma_energy_of_free_electrons_eV": 2.8, "least_unscreened_plasma_energy_over_polarisations_eV": 1.56, "polarisation_of_plasmon_and_onset": "along a", "lowest_plasmon_eV": 12.3, "interband_onset_eV": null, "reflectance_percent": {"450 nm": 38, "550 nm": 37, "633 nm": 40, "650 nm": 40}, "permittivity_at_633_nm": {"ε1": 3.3, "ε2": 11}, "dip_in_reflectance": {"wavelength_nm": 520, "reflectance_percent": 36}, "interband_ε2": {"0.5 eV": 42, "0.75 eV": 26, "1 eV": 15, "1.25 eV": 11, "1.5 eV": 12, "2 eV": 11, "3 eV": 13, "5 eV": 5.7}, "colour_CIELAB": {"L*": 67, "a*": 3, "b*": -1, "C*": 3}, "sunlight_absorbed_by_an_opaque_piece_percent": 56, "daylight_through_a_10_nm_film_percent": 42, "width_of_hyperbolic_range_eV": 0.0, "absorption_of_a_small_sphere_in_water_um2_per_um3": {"400 to 700 nm": 13, "700 to 1350 nm": 8.0}, "mean_interband_ε2_from_800_to_2500_nm": 19}, "structure": {"cell": {"a": 8.286, "b": 9.407, "c": 14.378}, "sites": [["Ba", "8f", 0.25, 0.25, 0.25], ["Ca", "8h", 0, 0.2426, 0], ["Pt", "8i", 0, 0, 0.1634], ["Si", "8i", 0, 0, 0.3353], ["Si", "16n", 0.2502, 0, 0.4191]], "relaxed_in": "r²SCAN", "starting_structure": "a calculated one from the Open Quantum Materials Database"}, "ground_state": {"method": "r²SCAN", "program": "dft", "energy_above_hull_meV_per_atom": 62, "magnetic_order": "none"}, "notes_on_the_results": {"notes": ["The free electrons' plasma energy is 2.80 eV (3.4 along a, 1.6 along b and 3.1 along c). The plasmon is given for light polarised along a, where the crystal conducts best. That polarisation's ε₁ first rises through zero at 1.19 eV, but with an ε₂ of 13 that is too damped to count as a plasmon. The lowest zero that is sharp, or has little loss, is the plasmon at 12.30 eV.", "Up to 8 eV, the mean ε₂ of the transitions between bands has local peaks of 14 at 3.3 eV and 6.7 at 5.8 eV. For light polarised along a, the ε₂ of the transitions between bands is already over 1 at 0.3 eV, the lowest energy that is looked at, so no onset is given. A clear window, in which it stays under 1 just above the plasmon, is looked for only where the plasmon lies under 5 eV.", "At 633 nm, by axis, ε is 0.02 + 15i along a, 7.0 + 4.1i along b and 2.9 + 15i along c. Depending on the polarisation, it reflects 49% along a, 25% along b and 46% along c, a contrast of 24 points.", "The absorption of a small sphere of it in water has no strong, clear peak between 0.5 and 5 eV, but rises to 77 μm² per μm³ by 5 eV. The sphere's plasmon needs ε₁ near −3.5 and a small ε₂.", "From 3.41 eV to 7.16 eV, ε₁ is negative for one polarisation and positive for another, and that is the widest of several such stretches. But to count as hyperbolic it has to be larger in size than ε₂ in both, and no such range is 0.05 eV wide. Within that stretch it comes nearest at 4.04 eV, where ε is −3.2 + 10i along a, 4.6 + 9.4i along b and −4.3 + 8.7i along c."]}, "run_times": {"this_property": ["r²SCAN single point with independent-particle optics (12 atoms, 243 k-points, 160 bands, k·p interpolation between the k-points): 3.4 min on 4 vCPUs (Intel Xeon)."]}}